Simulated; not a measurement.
{"formula": "ZnBeSe2", "space_group": "Pmn2_1", "property": "lattice thermal conductivity", "of": {"temperature_K": 300}, "method": {"name": "the phonons' Boltzmann equation with three-phonon, four-phonon and isotope scattering, and wave-like tunnelling between branches, on forces from r²SCAN", "program": "The DFT code, phono3py 4.13 and FourPhonon 1.3, with our own scripts for the force constants", "known_error": "In our test of r²SCAN near 300 K on 44 crystals that are bonded in three dimensions, it lay typically 13% above single crystals' measured values and 50% above polycrystals', and one in ten was off by a factor of 2."}, "notes": ["Zn and Be are ordered here on sites with like surroundings, over which a real sample may mix them at random. The conductivity is the ordered model's. Scattering by disorder is left out, so the disordered alloy's may be several times lower, above all where it mixes unlike masses.", "The conductivity is a mean over directions, for the perfect lattice as it is at 0 K, whether or not that survives to this temperature.", "The force constants were fitted to the forces in 178 randomly displaced supercells, with Born charges found by perturbation theory with r²SCAN.", "The strongest bonds set the cubic forces' share, which says little of a loosely held atom.", "The carriers' medians are weighted by the heat that each mode carries, and that of the free path needn't be the product of the other two. These medians follow whichever modes still carry the heat, so more scattering can raise them.", "Branches are counted from the lowest at each wavevector.", "The phonons' mesh has 1,155 wavevectors, and a listed mode's share of the heat is that of all its equivalent wavevectors together. The modes nearest Γ also stand for the longer waves that the mesh misses, so their shares, and those of the lowest frequencies, depend on the mesh.", "The grains' walls are taken to scatter every phonon. The values by axis within one grain include tunnelling.", "An element's sites are numbered in the order in which the structure lists them.", "Wavevectors q are in the reciprocal axes of the conventional cell.", "The remaining notes are on the crystal's structure and ground state.", "The gap in r²SCAN is typically 20 to 30% too narrow, by our tests."], "structure": {"cell": {"a": 3.816, "b": 7.675, "c": 5.412}, "sites": [["Zn", "2a", 0, 0.1361, 0], ["Be", "2a", 0, 0.6157, 0.0029], ["Se", "2a", 0, 0.3917, 0.2704], ["Se", "2a", 0, 0.8602, 0.2243]], "relaxed_in": "r²SCAN", "starting_structure": "a calculated one from the Alexandria database"}, "values": {"conductivity_W_per_m_K": 18, "conductivity_by_axis_W_per_m_K": {"a": 21, "b": 16, "c": 16}, "isotopically_pure_conductivity_W_per_m_K": 19, "conductivity_in_100_nm_grains_W_per_m_K": 7.4, "conductivity_by_axis_within_one_100_nm_grain_W_per_m_K": {"a": 9.4, "b": 6.5, "c": 6.5}, "frequency_below_which_heat_is_carried_in_100_nm_grains_cm-1": {"50%": 72, "90%": 162}, "percent_of_heat_by_the_lowest_three_branches_in_100_nm_grains": 54, "lattice_thermal_diffusivity_mm2_per_s": 9.6, "isochoric_heat_capacity_MJ_per_m3_K": 1.84, "heat_carriers": {"median_free_path_nm": 160, "median_speed_km_per_s": 2.5, "median_lifetime_ps": 56, "percent_of_heat_capacity_that_carries_half_the_heat": 0.92}, "frequency_below_which_heat_is_carried_cm-1": {"50%": 49, "90%": 128}, "percent_of_heat_by_frequency_cm-1": {"0 to 20": 9, "20 to 40": 33, "40 to 60": 21, "60 to 80": 16, "80 to 100": 4, "100 to 120": 5, "120 to 140": 4, "140 to 160": 3, "over 160": 5}, "percent_of_heat_by_branch": {"1": 32, "2": 22, "3": 22, "4": 4, "5": 2, "6": 3, "7 to 24": 15}, "modes_that_carry_the_most_heat": [{"branch": 1, "at": "q = (1/15, 1/7, 1/11)", "equivalent_wavevectors": 8, "frequency_cm-1": 24, "speed_km_per_s": 2.6, "lifetime_ps": 330, "percent_of_heat": 3.3}, {"branch": 3, "at": "q = (0, 0, 1/11)", "equivalent_wavevectors": 2, "frequency_cm-1": 27, "speed_km_per_s": 4.7, "lifetime_ps": 310, "percent_of_heat": 3.1}, {"branch": 3, "at": "q = (1/15, 0, 0)", "equivalent_wavevectors": 2, "frequency_cm-1": 29, "speed_km_per_s": 4.9, "lifetime_ps": 240, "percent_of_heat": 2.8}, {"branch": 3, "at": "q = (1/15, 1/7, 0)", "equivalent_wavevectors": 4, "frequency_cm-1": 39, "speed_km_per_s": 4.6, "lifetime_ps": 140, "percent_of_heat": 2.4}, {"branch": 3, "at": "q = (1/15, 1/7, 1/11)", "equivalent_wavevectors": 8, "frequency_cm-1": 51, "speed_km_per_s": 4.7, "lifetime_ps": 70, "percent_of_heat": 2.3}, {"branch": 1, "at": "q = (1/15, 0, 1/11)", "equivalent_wavevectors": 4, "frequency_cm-1": 20, "speed_km_per_s": 2.4, "lifetime_ps": 390, "percent_of_heat": 1.8}, {"branch": 1, "at": "q = (0, 1/7, 1/11)", "equivalent_wavevectors": 4, "frequency_cm-1": 21, "speed_km_per_s": 2.4, "lifetime_ps": 330, "percent_of_heat": 1.6}, {"branch": 3, "at": "q = (0, 1/7, 0)", "equivalent_wavevectors": 2, "frequency_cm-1": 32, "speed_km_per_s": 5.1, "lifetime_ps": 120, "percent_of_heat": 1.6}], "heat_capacity_weighted_anharmonic_linewidth_percent_of_frequency": 0.66, "cubic_forces_at_classical_thermal_displacements_percent_of_harmonic": 18, "four_phonon_percent_of_heat_carrying_phonons_scattering": 8, "tunnelling_percent_of_conductivity": 0}, "ground_state": {"method": "r²SCAN", "program": "dft", "energy_above_hull_meV_per_atom": 20, "magnetic_order": "none"}, "notes_on_the_results": {"notes": ["The conductivity would be 10% higher without four-phonon scattering, and 2% lower in the relaxation-time approximation.", "Our own correction for the longest sound waves, which phono3py's mesh samples poorly, gives 13% of the conductivity.", "By the fitted force constants, the lowest optical mode at Γ is 69 cm⁻¹, moving the atoms mostly along a, with 54% of its kinetic energy on Zn and 46% on Se (43% on Se2); and the lowest mode of the waves that double the cell, at q = (0, 1/2, 0), is 47 cm⁻¹, moving the atoms mostly along a, with 52% of its kinetic energy on Se (49% on Se2) and 47% on Zn. A mode can be low because its atoms are heavy, so these shares needn't show which atom is held most loosely.", "A separate calculation of its harmonic spectrum, by frozen waves, found no imaginary mode at its own wavevectors."]}, "run_times": {"this_property": ["Drawing of randomly displaced supercells: 2 s on 4 vCPUs (AMD EPYC).", "r²SCAN single point, 130 runs: from 12 s (24 atoms, 12 k-points) to 55 s (40 atoms, 2×2×2 k-mesh) on 4 vCPUs, summing to 49 min.", "r²SCAN single point, 52 runs: from 7 s (40 atoms, 10 k-points) to 18 s (40 atoms, 3×3×3 k-mesh) on 16 vCPUs (AMD EPYC), summing to 9.3 min.", "r²SCAN DFPT permittivity and Born charges with their ground state (8 atoms, 96 k-points, further k-points of its own for the field's response): 17 s on 16 vCPUs (AMD EPYC).", "phono3py and FourPhonon, phonon Boltzmann transport with three-phonon scattering and randomly sampled four-phonon processes, after a fit of force constants to given forces (8 atoms, 1,155 three-phonon q-points): 2.2 min on 16 vCPUs (AMD EPYC).", "Together these used 6.4 vCPU-hours."]}}